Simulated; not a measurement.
{"formula": "ZrS2", "space_group": "P-3m1", "property": "point defect", "of": {"defect": "O on S's site"}, "method": {"name": "r²SCAN+rVV10 supercell at one k-point, searched from several starting structures in PBEsol, corrected for its size, and set against HSE06's band edges", "program": "VASP 6.6.1, with our DFT code for the band edges and the permittivity, and pydefect 0.10.1 for the correction"}, "notes": ["Charges from +2 to −2 were calculated, in a supercell of 54 atoms whose images lie 11.0 Å apart. There, at one mean-value k-point, away from Γ, VASP relaxed 16 defect structures with PBEsol, and then, with r²SCAN+rVV10, the best at each charge that the defect held. A relaxation stops, often at its first step in the second functional, once it is predicted to gain under 4 meV more in the first or 8 meV in the second, and that gain is counted. One that runs out of steps may have up to 50 meV left. The size correction (after Kumagai and Oba) uses a static permittivity of 6 to 43 by axis.", "O₂ is taken as no richer than at 1000 K and 1 bar, and all else is at 0 K.", "An electron that might trap itself beside it wasn't sought. Only the nearest neighbours are listed, so longer bonds may be left out.", "The remaining notes are on the crystal's structure and ground state.", "A crystal with this formula and space group has been made, but this one began from another, predicted structure, and needn't have the same arrangement of atoms.", "The gap in r²SCAN+rVV10 is typically 20 to 30% too narrow, by our tests."], "caution": "Some of these results are doubtful; see the notes after them.", "values": {"host_band_gap_eV": 1.68, "stable_charges": [0], "transition_levels": [], "formation_energy_with_fermi_level_at_valence_band_top_eV": {"0": 0.7}, "formation_energy_with_fermi_level_in_mid_gap_eV": 0.7, "growth_for_these_energies": {"favours_the_defect": "most", "chemical_potentials_from_elements_at_0_K_eV": {"O": -3.52, "S": -0.37}, "in_equilibrium_with": ["solid ZrOS from the Materials Project"]}}, "structure": {"cell": {"a": 3.674, "c": 5.862}, "sites": [["Zr", "1a", 0, 0, 0], ["S", "2d", "1/3", "2/3", 0.2461]], "relaxed_in": "r²SCAN+rVV10", "starting_structure": "a guess, made by putting other elements into another crystal's structure, and relaxing or resizing it with learned potentials"}, "ground_state": {"method": "r²SCAN+rVV10", "program": "our DFT code", "energy_above_hull_meV_per_atom": 0, "magnetic_order": "none"}, "notes_on_the_results": {"notes": ["Aligned by the mean electrostatic potential, HSE06's valence-band top lies 0.31 eV below r²SCAN+rVV10's, and its conduction-band bottom 0.20 eV above r²SCAN+rVV10's, whose gap is 1.17 eV with the supercell's settings. Unless it is said below, a deep level stays put while those edges move, so its depth changes by that edge's shift.", "The defect is neutral at every Fermi level, with no level in the gap.", "At a charge of 0, it has 3 Zr at 2.12 Å, where S had 3 Zr at 2.57 Å, and lies 0.7 Å off the site.", "With the Fermi level at the valence-band top, the formation energy is 2.20 eV at a charge of +2. By these runs that charge is never stable, and in a larger cell the defect may not keep it.", "The remaining notes are on the crystal's structure and ground state.", "The crystal's relaxation began in space group P-3m1 with 9 atoms in the primitive cell, and ended within 0.03 Å of a smaller cell in that group."], "on_the_method": {"known_error": "This sort of defect wasn't checked systematically, but donors' levels deeper than 0.1 eV were 0.4 eV from measured ones on average, and anion vacancies' 0.6 eV; formation energies were 0.5 eV off for Schottky and Frenkel pairs, nearly all in halides, and a like calculation of neutral oxygen vacancies was 0.8 eV off."}}, "run_times": {"this_property": ["Our DFT code, r²SCAN single point, 2 runs (3 atoms): 3 s (144 k-points) and 4 s (700 k-points) on 4 vCPUs (AMD EPYC).", "Our DFT code, r²SCAN single point with band energies, 2 runs (3 atoms, 144 k-points): 4 s (bands at 41 k-points) and 6 s (bands at 127 k-points) on 4 vCPUs (AMD EPYC).", "Our DFT code, HSE06 single point with band energies (3 atoms, 288 k-points, bands at 3 k-points): 15 s on 16 vCPUs (Intel Xeon).", "Our DFT code, r²SCAN single point with band energies (3 atoms, 288 k-points, bands at 4 k-points): 4 s on 4 vCPUs (Intel Xeon).", "Our DFT code, r²SCAN DFPT Γ-point phonons, permittivity and Born charges with their ground state (3 atoms, 288 k-points, further k-points of its own for the field's response): 17 s on 4 vCPUs (Intel Xeon).", "pydefect, finite-size charge corrections, 16 runs: 2 to 4 s each on 4 vCPUs, summing to 40 s.", "Its runs, timed or not, include those on the perfect crystal, and any on an element, but not those behind its hull of competing phases."]}}